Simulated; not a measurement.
{"formula": "SrHo2S4", "space_group": "Pnma", "property": "band gap", "method": {"name": "HSE06, without phonons or spin–orbit coupling", "program": "our DFT code", "known_error": "In our tests on six semiconductors with 4f electrons in the core, HSE06's gap was narrower than the measured one, mostly an edge of absorption, by 0.35 eV on average and by up to 0.6."}, "notes": ["Real 4f levels can lie within the gap, and absorb light below it.", "The remaining notes are on the crystal's structure and ground state.", "Ho is calculated as trivalent, with its 4f electrons held in the core, so their moment and levels are left out. Its PAW file is pslibrary's, regenerated with an added f projector that was set by agreement with VASP."], "structure": {"cell": {"a": 11.998, "b": 3.967, "c": 14.274}, "sites": [["Sr", "4c", 0.2417, 0.25, 0.1624], ["Ho", "4c", 0.066, 0.25, 0.3896], ["Ho", "4c", 0.0817, 0.25, 0.8996], ["S", "4c", 0.0864, 0.25, 0.5777], ["S", "4c", 0.2936, 0.25, 0.8275], ["S", "4c", 0.3715, 0.25, 0.5275], ["S", "4c", 0.4757, 0.25, 0.2841]], "relaxed_in": "r²SCAN", "starting_structure": "a calculated one from the Materials Project"}, "values": {"band_gap_eV": 2.7, "gap_type": "direct", "valence_top_at": "Γ", "conduction_bottom_at": "Γ", "least_direct_gap_eV": 2.7}, "ground_state": {"method": "r²SCAN", "program": "our DFT code", "energy_above_hull_meV_per_atom": 0, "band_gap_eV": 2.19, "magnetic_order_without_4f_moments": "none"}, "run_times": {"this_property": ["Our DFT code, HSE06 single point with band energies (28 atoms, 12 k-points, bands at 2 k-points): 2.6 min on 32 vCPUs (AMD EPYC)."]}}